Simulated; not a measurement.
{"formula": "Eu2H2BrCl", "space_group": "P4mm", "property": "refractive index and optical absorption", "method": {"name": "r²SCAN by independent particles, moved to HSE06's gap, without excitons, local fields, phonons or spin–orbit coupling", "program": "dft", "known_error": "We have no test on magnets, and in our tests on 54 other crystals with direct gaps over 1.2 eV, it missed the refractive index measured below the gap by 3% on average."}, "notes": ["The onsets share the error of HSE06's gap. In our tests on three rock-salt chalcogenides of divalent europium, HSE06's gap was 1 to 1.5 eV narrower than the measured one, and we have no test on its other compounds.", "The remaining notes are on the crystal's structure and ground state.", "r²SCAN can make the volume of a compound of divalent Eu 5% too small.", "r²SCAN puts europium's filled 4f states too high, so the real gap may be much wider than r²SCAN's.", "r²SCAN can choose the wrong magnetic order, or give one to a crystal that really has none."], "caution": "Some of these results are doubtful; see the notes after them.", "structure": {"cell": {"a": 4.062, "c": 7.192}, "sites": [["Eu", "1a", 0, 0, 0], ["Eu", "1b", 0.5, 0.5, 0.3803], ["H", "2c", 0.5, 0, 0.1949], ["Br", "1a", 0, 0, 0.5525], ["Cl", "1b", 0.5, 0.5, 0.8607]], "relaxed_in": "r²SCAN", "starting_structure": "a calculated one from the Open Quantum Materials Database"}, "values": {"refractive_index_at_long_wavelengths": 2.03, "electronic_permittivity": 4.11, "refractive_index_at_589_nm": 2.14, "refractive_index_at_589_nm_by_polarisation": {"across c": 2.17, "along c": 2.09}, "birefringence_at_long_wavelengths": 0.042, "birefringence_at_589_nm": 0.077, "abbe_number": null, "onset_of_direct_absorption_at_1_per_μm_eV": 2.49, "onset_above_band_gap_eV": 0.07, "onset_of_direct_absorption_at_10_per_μm_eV": 3.22, "direct_absorption_at_589_nm_per_μm": 0, "efficiency_of_an_ideal_solar_cell_0.5_μm_thick_by_direct_absorption_percent": 12.0}, "ground_state": {"method": "r²SCAN", "program": "dft", "energy_above_hull_meV_per_atom": 6, "magnetic_order": "ferromagnetic"}, "notes_on_the_results": {"notes": ["Every transition is moved up by 1.86 eV, which makes the least direct gap 2.47 eV, as in HSE06. The band gap in HSE06 is 2.41 eV, and without phonons nothing is absorbed between the two.", "The transition across r²SCAN's least direct gap, at Z, is weak: its Kane energy 2|p|²/m is 0.19 eV, as a mean over polarisations (0.28 across c and 0.00 along c). That is summed over the 2 transitions within about 0.03 eV of the lowest. No transition at that point up to 3.0 eV higher has a mean Kane energy of 1 eV.", "Some polarisation reaches 1 per μm at 2.48 eV, and at 2.79 eV all of them do, a spread of 0.31 eV. By axis, it is first reached at 2.48 eV across c and 2.79 eV along c.", "Up to 9 eV, the mean ε₂, smoothed by 0.1 eV, has peaks of 2.8 at 3.8 eV and 5.1 at 8.5 eV.", "The mean index rises by 0.1739 from 656 to 486 nm, for an Abbe number of 6.6, which doesn't count, since the crystal absorbs at or near those wavelengths.", "Sunlight (AM1.5G) offers 7.3 mA/cm² above the band gap of 2.41 eV, of which a film 500 nm thick on a mirror, with no reflection at its front, absorbs 6.2 by direct transitions. With only the radiative loss of a perfect absorber with that gap, a film's efficiency would be 12.0%. That is as uncertain as the absorption near the edge.", "The shift exceeds the gap that it corrects, so the strength of the absorption near the edge is uncertain. Where that absorption is strong, the index is uncertain too, even at long wavelengths. In a magnet one shift for all transitions is crude, and those within an ion's own shell, which colour many such crystals, are missing. r²SCAN misplaces the f levels of Eu, so the transitions from or to them are unreliable."]}, "run_times": {"this_property": ["HSE06 single point with band energies (6 atoms, 75 k-points, bands at 8 k-points, spin-polarised): 17 s on 16 vCPUs (AMD EPYC).", "r²SCAN single point with independent-particle optics (6 atoms, 864 k-points, 80 bands, k·p interpolation between the k-points, spin-polarised): 2.1 min on 4 vCPUs (Intel Xeon).", "r²SCAN single point with independent-particle optics (6 atoms, 864 k-points, 1 k-point for the optics, 34 empty bands, spin-polarised): 2.5 min on 4 vCPUs (Intel Xeon).", "Together these used 23 vCPU-minutes."]}}